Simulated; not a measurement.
{"formula": "Ba6Zn7F26", "space_group": "C2/m", "property": "electronic permittivity and Born charges", "method": {"name": "HSE06 perturbation theory, with the ions held, on the structure from r²SCAN", "program": "dft", "known_error": "In our tests of HSE06 on 19 crystals without moments, the electronic permittivity was typically 2% from the measured one, and at worst 35% too low."}, "notes": ["The indices and the reflectance, at normal incidence, hold well below the gap and above the vibrations, and the polarisability is by Clausius and Mossotti's relation. A single permittivity is a mean over directions, and the single index and the reflectance follow from the mean electronic permittivity. The principal indices are listed lowest first, and the birefringence is their spread.", "Tensors have x along a and y in the plane of a and b, and a Born tensor is that of the atom at its site's listed position, with a row for each direction of the field. An element's sites are numbered in the structure's order.", "The remaining notes are on the crystal's structure and ground state.", "The gap of a halide in r²SCAN is typically 25 to 35% too narrow, by our tests."], "caution": "Some of these results are doubtful; see the notes after them.", "values": {"electronic_permittivity": 2.37, "refractive_index": 1.54, "principal_refractive_indices": [1.534, 1.539, 1.544], "birefringence": 0.01, "reflectance_below_the_gap": 0.045, "electronic_polarisability_Å3_per_formula_unit": 41.1, "electronic_permittivity_tensor": [[2.36, 0, -0.01], [0, 2.38, 0], [-0.01, 0, 2.36]], "born_charges_e": [{"site": "Ba1", "mean": 2.66, "tensor": [[2.7, 0, -0.07], [0, 2.6, 0], [-0.03, 0, 2.69]]}, {"site": "Ba2", "mean": 2.67, "tensor": [[2.67, 0, 0.08], [0, 2.7, 0], [0.07, 0, 2.63]]}, {"site": "Ba3", "mean": 2.62, "tensor": [[2.61, 0, -0.12], [0, 2.62, 0], [-0.11, 0, 2.64]]}, {"site": "Zn1", "mean": 2.27, "tensor": [[2.23, 0, 0.05], [0, 2.38, 0], [0.08, 0, 2.2]]}, {"site": "Zn2", "mean": 2.25, "tensor": [[2.15, 0, -0.15], [0, 2.36, 0], [-0.17, 0, 2.26]]}, {"site": "Zn3", "mean": 2.3, "tensor": [[2.3, 0, 0.01], [0, 2.3, 0], [0, 0, 2.29]]}, {"site": "Zn4", "mean": 2.23, "tensor": [[2.18, 0, 0.03], [0, 2.3, 0], [0, 0, 2.21]]}, {"site": "F1", "mean": -1.15, "tensor": [[-1.22, 0, 0.01], [0, -1.21, 0], [0.01, 0, -1.03]]}, {"site": "F2", "mean": -1.24, "tensor": [[-1.25, 0, -0.22], [0, -1.15, 0], [-0.23, 0, -1.31]]}, {"site": "F3", "mean": -1.2, "tensor": [[-1.25, 0, -0.19], [0, -1.18, 0], [-0.18, 0, -1.19]]}, {"site": "F4", "mean": -1.18, "tensor": [[-1.34, 0, 0.01], [0, -1.13, 0], [0, 0, -1.07]]}, {"site": "F5", "mean": -1.18, "tensor": [[-1.29, 0, -0.42], [0, -1.19, 0], [-0.41, 0, -1.06]]}, {"site": "F6", "mean": -1.21, "tensor": [[-1.12, 0.11, 0.17], [0.09, -1.14, -0.11], [0.18, -0.13, -1.37]]}, {"site": "F7", "mean": -1.24, "tensor": [[-1.18, -0.21, 0.12], [-0.21, -1.35, 0.17], [0.12, 0.16, -1.19]]}, {"site": "F8", "mean": -1.25, "tensor": [[-1.09, 0.03, 0.04], [0.04, -1.31, -0.19], [0.04, -0.19, -1.36]]}, {"site": "F9", "mean": -1.25, "tensor": [[-1.29, -0.09, 0.17], [-0.09, -1.31, 0.12], [0.17, 0.11, -1.16]]}]}, "structure": {"cell": {"a": 19.324, "b": 5.913, "c": 12.292, "beta": 128.49}, "sites": [["Ba", "4i", 0.1415, 0, 0.4029], ["Ba", "4i", 0.1582, 0, 0.8991], ["Ba", "4i", 0.3542, 0, 0.8469], ["Zn", "2a", 0, 0, 0], ["Zn", "4h", 0, 0.2436, 0.5], ["Zn", "4i", 0.278, 0, 0.2896], ["Zn", "4i", 0.4842, 0, 0.2199], ["F", "4i", 0.0921, 0, 0.5773], ["F", "4i", 0.1276, 0, 0.1588], ["F", "4i", 0.3553, 0, 0.08], ["F", "4i", 0.388, 0, 0.6704], ["F", "4i", 0.4109, 0, 0.4222], ["F", "8j", 0.0131, 0.2332, 0.6767], ["F", "8j", 0.0203, 0.2496, 0.9087], ["F", "8j", 0.2429, 0.2625, 0.6184], ["F", "8j", 0.2453, 0.2695, 0.8491]], "relaxed_in": "r²SCAN", "starting_structure": "a measured one from the Crystallography Open Database"}, "ground_state": {"method": "r²SCAN", "program": "dft", "energy_above_hull_meV_per_atom": 0, "magnetic_order": "none"}, "notes_on_the_results": {"notes": ["The structure's stability wasn't tested in HSE06. In r²SCAN a vibration at Γ is imaginary, at 41i cm⁻¹."]}, "run_times": {"this_property": ["HSE06 single point (39 atoms, 9 k-points): 51 s on 16 vCPUs (Intel Xeon).", "HSE06 DFPT permittivity and Born charges with their ground state (39 atoms, 9 k-points, further k-points of its own for the field's response): 2.2 min on 32 vCPUs (Intel Xeon).", "Together these used 83 vCPU-minutes."]}}